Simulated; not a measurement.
{"formula": "NaV2AsO8", "space_group": "C2/m", "property": "orbital make-up of the electronic states", "method": {"name": "r²SCAN, with Löwdin's projections of the states", "program": "our DFT code", "known_error": "In our tests on 61 crystals, our DFT code and VASP agreed within 0.05 eV on a centre and 1 point on a share nine times in ten, but another choice of orbitals often changes a share by 10 to 60% of itself, and typically moves a centre by 0.1 eV, or by 0.3 for an early metal's d and 0.7 for a metal's p."}, "notes": ["Our DFT code projects the states on free atoms' orbitals, made orthogonal by Löwdin's method, and our own script averages over energy, so counts and shares are approximate.", "A shell's centre is the mean energy of the middle 80% of its filled states, over all its element's atoms, and its marks are the means around their 10% and 90% points. Its count includes its share of the bonds, so a formally empty shell has one too.", "What a shell has below the lowest energy that is counted, as in the 2s bands of N, O and F, is left out, so its count can be short.", "Energies are from the valence-band top, and states are counted down to −12 eV, or −17 for As 4s. A shell may have gaps between its marks, so its centre is a mean and needn't be a level. Weight in a distant band can pull a mark far out, and the centre too.", "The shares of the highest filled and the lowest empty state are means over any states that are degenerate with them. Those within 0.3 eV can differ, since a flatter band nearby can outweigh that state.", "The rest of the states lies in shells that aren't named, such as most elements' outer s, or in no orbital, as between the atoms. Most metals' empty p shells aren't projected on, so their neighbours' counts and shares take in part of that weight.", "The remaining notes are on the crystal's structure and ground state.", "In a chromate or an alkali metal's vanadate, the gap in r²SCAN can be too wide, as four were by 15 to 23% in our tests."], "values": {"filled_shells": {"V 3d": {"electrons_per_atom": 2.9, "centre_eV": -3.13, "lower_mark_eV": -5.3, "upper_mark_eV": -1.7}, "As 4s": {"electrons_per_atom": 0.6, "centre_eV": -9.45, "lower_mark_eV": -9.5, "upper_mark_eV": -9.0}, "As 4p": {"electrons_per_atom": 1.1, "centre_eV": -5.85, "lower_mark_eV": -6.1, "upper_mark_eV": -4.7}, "O 2p": {"electrons_per_atom": 4.8, "centre_eV": -2.4, "lower_mark_eV": -5.3, "upper_mark_eV": -0.7}}, "shares_within_0.3_eV_of_the_valence_band_top_percent": {"O 2p": 98, "V 3d": 1, "the rest": 1}, "shares_within_0.3_eV_of_the_conduction_band_bottom_percent": {"V 3d": 60, "O 2p": 22, "As 4s": 10, "As 4p": 1, "the rest": 8}, "shares_of_the_highest_filled_state_percent": {"O 2p": 99, "the rest": 1}, "shares_of_the_lowest_empty_state_percent": {"V 3d": 60, "O 2p": 21, "As 4s": 11, "As 4p": 1, "the rest": 7}}, "structure": {"cell": {"a": 8.372, "b": 5.484, "c": 6.744, "beta": 89.41}, "sites": [["Na", "2a", 0, 0, 0], ["V", "4i", 0.3628, 0, 0.2828], ["As", "2c", 0, 0, 0.5], ["O", "4i", 0.2156, 0, 0.4615], ["O", "4i", 0.2902, 0, 0.0644], ["O", "8j", 0.0205, 0.2304, 0.6929]], "relaxed_in": "r²SCAN", "starting_structure": "a calculated one from the Alexandria database"}, "ground_state": {"method": "r²SCAN", "program": "our DFT code", "energy_above_hull_meV_per_atom": 15, "magnetic_order": "none"}, "run_times": {"this_property": ["Our DFT code, r²SCAN single point with density of states (12 atoms, 144 k-points, 1,296-point k-mesh for the density of states): 35 s on 16 vCPUs (Intel Xeon)."]}}